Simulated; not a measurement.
{"formula": "Ba4YNb3O12", "space_group": "Im-3m", "property": "Bader charges", "method": {"name": "r²SCAN, with Bader's analysis of the density", "program": "our DFT code", "known_error": "In our tests on over 100 crystals, our DFT code's and VASP's mean charges of an element differed by 0.01 e in the median, and by about 0.3 e at most, in perchlorates, where our DFT code's match a calculation with all the electrons."}, "notes": ["A Bader charge is not an oxidation state: in a salt it's usually smaller, and in an alloy it also counts how the atoms share the space.", "Our own script averages the atoms' charges, and gives any maximum of the density on a bond between two like atoms of a non-metal or metalloid to those atoms.", "Electrons between the atoms, as in an electride, count as an atom's unless the density has a maximum there.", "The remaining notes are on the crystal's structure and ground state.", "Without a U, r²SCAN can turn an insulating oxide or halide with moments into a metal.", "r²SCAN can give a metal moments that are too large, or that the real one lacks, and can choose the wrong order."], "caution": "The crystal's structure or ground state is in some doubt; see the notes after the results.", "values": {"mean_charges_e": {"Ba": 1.58, "Y": 2.16, "Nb": 2.61, "O": -1.36}, "mean_basin_volumes_Å3": {"Ba": 22.2, "Y": 11.5, "Nb": 9.7, "O": 13.4}}, "structure": {"cell": {"a": 8.339}, "sites": [["Ba", "8c", 0.25, 0.25, 0.25], ["Y", "2a", 0, 0, 0], ["Nb", "6b", 0, 0.5, 0.5], ["O", "12d", 0.25, 0, 0.5], ["O", "12e", 0.2639, 0, 0]], "relaxed_in": "r²SCAN", "starting_structure": "a calculated one from the Alexandria database"}, "ground_state": {"method": "r²SCAN", "program": "our DFT code", "energy_above_hull_meV_per_atom": 29, "magnetic_order": "ferromagnetic", "kind_of_order_is_decided_in_this_method": false}, "notes_on_the_results": {"notes": ["The remaining notes are on the crystal's structure and ground state.", "The magnetic order is undecided, since the lowest states are too close to rank with confidence.", "The ground state's Fermi level lies about 0.8 eV above a gap of about 2.8 eV, with 2 electrons between them for every 20 atoms."]}, "run_times": {"this_property": ["Our DFT code, r²SCAN single point with Bader charges (20 atoms, 7×7×7 k-mesh, spin-polarised): 25 s on 16 vCPUs (AMD EPYC)."]}}